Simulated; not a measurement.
{"formula": "Cs2Li2US4", "space_group": "C2/m", "property": "magnetic ordering temperature, exchange couplings and magnons", "method": {"name": "r²SCAN+rVV10 fit to collinear orders' energies, with a classical Monte Carlo", "program": "The DFT code and UppASD 6.0.2", "known_error": "Our tests had too few crystals with such spins to give its error."}, "notes": ["These values belong to the calculated collinear order, which may well not be the real one, and another order would have others.", "The couplings are from the energies of collinear orders, with the relaxed crystal held. 14 runs were made, in cells of up to 36 atoms. The k-meshes have 24 to 48 points.", "The Curie–Weiss temperature is much rougher than an ordering temperature, and can have the wrong sign where couplings compete.", "With the same couplings, quantum spins S would have mean-field and Curie–Weiss temperatures (S + 1)/S times as large as these classical ones.", "The remaining notes are on the crystal's structure and ground state.", "A partly filled 5f shell has several states in r²SCAN, and a calculation can end in one that is up to 0.1 eV per atom above the lowest, with another gap and another ranking of the magnetic orders.", "The ground state's moments on uranium are the spins alone, without the orbital moments that spin–orbit coupling brings. The real moments on uranium, and their order, may be quite different, or they may vanish.", "r²SCAN puts the filled 5f levels of uranium too high and the empty ones too low, so the real gap may be much wider than r²SCAN's.", "The ground state's two gaps alone don't show whether spin–orbit coupling has inverted the bands.", "With spin–orbit coupling a gap in r²SCAN+rVV10 is usually too narrow, unless the bands are inverted, so it needn't be nearer the real one than the gap without.", "r²SCAN+rVV10 can choose the wrong magnetic order, or give one to a crystal that really has none."], "caution": "Some of these results are doubtful; see the notes after them.", "values": {"curie_temperature_K": null}, "structure": {"cell": {"a": 14.991, "b": 4.16, "c": 7.899, "beta": 108.64}, "sites": [["Cs", "4i", 0.1398, 0, 0.5625], ["Li", "4i", 0.3195, 0, 0.0154], ["U", "2a", 0, 0, 0], ["S", "4i", 0.1889, 0, 0.1446], ["S", "4i", 0.4821, 0, 0.2166]], "relaxed_in": "r²SCAN+rVV10", "starting_structure": "a calculated one from the Alexandria database"}, "ground_state": {"method": "r²SCAN+rVV10", "program": "dft", "energy_above_hull_meV_per_atom": 0, "magnetic_order": "ferromagnetic", "kind_of_order_is_decided_in_this_method": false}, "notes_on_the_results": {"notes": ["Because of the f moments of U, none of the figures below is given as a value.", "They are fitted to E = −Σ J e·e over pairs of unit vectors, so a positive J favours parallel spins. There are 4 couplings, out to 8.3 Å, which take in those of longer bonds. Of the couplings, 2 are too small to tell from none, and taken as none. The fit misses the energies by 0.03 meV per spin, where those energies span 14 meV per spin. The spins are U 2.0 μB, by the orders' net moments. Spin–orbit coupling is left out, and the functional describes the f moments of U badly, so what follows may be far from the truth.", "The chief couplings in meV, each with the first atom's number of such neighbours: U–U +6.98 (2 at 4.16 Å), +0.23 (2 at 8.32 Å).", "All of one atom's couplings add up to: U +14.4 meV.", "In the model this order is stable against every small turn, so no spiral, canting or other order lies lower.", "In a classical Monte Carlo (UppASD) it orders at 1.7 K, against 56 K in mean field. Its couplings of over a twentieth of the strongest join the spins only into chains. The Monte Carlo's figure then rests on what little holds the order together, and on the shape of the sample that was simulated, so it isn't given as a value. Whether and where the real crystal orders would also depend on quantum fluctuations and on the anisotropy, which is left out. The Curie–Weiss temperature is +56 K for these classical spins.", "Magnons, by UppASD's linear spin-wave theory without anisotropy: their band is 28 meV wide, and some spins twist almost freely, at least in one direction, so no stiffness is given for the long waves.", "The remaining notes are on the crystal's structure and ground state.", "The magnetic order is undecided, since the lowest states are too close to rank with confidence."]}, "run_times": {"this_property": ["r²SCAN+rVV10 single point, 14 runs (spin-polarised): from 16 s (18 atoms, 40 k-points) to 1.9 min (36 atoms, 24 k-points) on 16 vCPUs (Intel Xeon), summing to 11 min.", "UppASD, classical Heisenberg Monte Carlo temperature scan with the model's ground state and spin waves (1 spin and 2 couplings per cell, supercells of some thousands of spins): 21 s on 16 vCPUs (AMD EPYC).", "Together these used 2.9 vCPU-hours."]}}